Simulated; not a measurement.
{"series": "Capture at the (0/-1) level of interstitial Pt, in several hosts", "what_changes": "the host", "about": "These values are gathered from the members' own records, and the series may have further members that aren't given here. A pair of members is compared in the methods that have both. The methods disagree on it if two put it in opposite orders, each by more than any stated margin, and it's otherwise too close to tell if one is within that margin. Signs are counted likewise. A percentage is null where the mean size is within the margin. Agreement between methods doesn't show that they're right.", "quantities": [{"quantity": "the level above the valence band, in eV", "methods_and_checks": ["DFT, in supercells of 120 to 224 sites, with the screened hybrid HSE06, r²SCAN with 1/ε∞ of exact exchange (DD-r²SCAN), the middle-range hybrid HISS and plain r²SCAN. Each has its own band edges and its own curves, along the line between the two charges' minima. A small v is a vacancy. HSE06's levels passed their lab check, missing 55 measured ones, mostly in Si, Ge and GaN, by 0.13 eV on average (10% of the gap), while HISS's and r²SCAN's failed it. HSE06's differences within a host missed by 0.14 eV, nearly their own mean size, its only three in oxides were about 0.4 eV too shallow, and no gate oxide or silicon nitride was checked."], "members": [{"member": "Pt_i in 4H-SiC", "HSE06": 2.83, "DD-r²SCAN": 2.89, "HISS": 3.18, "r²SCAN": 2.33}, {"member": "Pt_i in β-Si₃N₄", "note": "-1 is never the stable charge.", "HSE06": 4.23, "DD-r²SCAN": 4.81, "HISS": 4.97, "r²SCAN": 3.37}, {"member": "Pt_i in α-quartz SiO₂", "note": "-1 is never the stable charge. Its own record has further notes.", "HSE06": 6.44, "DD-r²SCAN": 8.18, "HISS": 7.28, "r²SCAN": 5.42}, {"member": "Pt_i in α-Al₂O₃", "note": "-1 is never the stable charge. Its own record has further notes.", "HSE06": 6.38, "DD-r²SCAN": 7.63, "HISS": 7.36, "r²SCAN": 5.4}], "agreement": {"margin": 0.03, "all methods": {"on_each_member's_sign": {"agree": 4, "disagree": 0}, "on_each_pair's_order": {"agree": 5, "disagree": 1}}, "DD-r²SCAN against HSE06": {"on_each_member's_sign": {"agree": 4, "disagree": 0}, "on_each_pair's_order": {"agree": 6, "disagree": 0}, "mean_difference": 0.907, "mean_absolute_difference_as_percent_of_the_mean_size": 18.3, "mean_absolute_difference_in_changes_between_members_as_percent_of_their_mean_size": 44.0}, "HISS against HSE06": {"on_each_member's_sign": {"agree": 4, "disagree": 0}, "on_each_pair's_order": {"agree": 5, "disagree": 1}, "mean_difference": 0.727, "mean_absolute_difference_as_percent_of_the_mean_size": 14.6, "mean_absolute_difference_in_changes_between_members_as_percent_of_their_mean_size": 15.3}, "r²SCAN against HSE06": {"on_each_member's_sign": {"agree": 4, "disagree": 0}, "on_each_pair's_order": {"agree": 5, "disagree": 0, "too_close_to_tell": 1}, "mean_difference": -0.84, "mean_absolute_difference_as_percent_of_the_mean_size": 16.9, "mean_absolute_difference_in_changes_between_members_as_percent_of_their_mean_size": 12.9}}}, {"quantity": "the mean of the two charges' relaxation energies, in eV", "methods_and_checks": ["DFT, in supercells of 120 to 224 sites, with the screened hybrid HSE06, r²SCAN with 1/ε∞ of exact exchange (DD-r²SCAN), the middle-range hybrid HISS and plain r²SCAN. Each has its own band edges and its own curves, along the line between the two charges' minima. A small v is a vacancy. These missed their lab check: 20 in HSE06, mostly in GaN, were too large by 0.17 eV on average (53% of their mean), as an offset and not a factor, though changes within a host were good to 28%."], "members": [{"member": "Pt_i in 4H-SiC", "note": "HSE06's, DD-r²SCAN's, HISS's and r²SCAN's rest on an extended curve.", "HSE06": 0.7, "DD-r²SCAN": 0.76, "HISS": 0.83, "r²SCAN": 0.65}, {"member": "Pt_i in β-Si₃N₄", "note": "-1 is never the stable charge.", "HSE06": 1.07, "DD-r²SCAN": 1.09, "HISS": 1.11, "r²SCAN": 1.04}, {"member": "Pt_i in α-quartz SiO₂", "note": "-1 is never the stable charge. Its own record has further notes. HSE06's, HISS's and r²SCAN's rest on an extended curve.", "HSE06": 2.09, "DD-r²SCAN": 2.24, "HISS": 2.25, "r²SCAN": 2.06}, {"member": "Pt_i in α-Al₂O₃", "note": "-1 is never the stable charge. Its own record has further notes. HSE06's, DD-r²SCAN's, HISS's and r²SCAN's rest on an extended curve.", "HSE06": 1.84, "DD-r²SCAN": 2.13, "HISS": 2.14, "r²SCAN": 1.82}], "agreement": {"margin": 0.03, "all methods": {"on_each_member's_sign": {"agree": 4, "disagree": 0}, "on_each_pair's_order": {"agree": 6, "disagree": 0}}, "DD-r²SCAN against HSE06": {"on_each_member's_sign": {"agree": 4, "disagree": 0}, "on_each_pair's_order": {"agree": 6, "disagree": 0}, "mean_difference": 0.13, "mean_absolute_difference_as_percent_of_the_mean_size": 9.1, "mean_absolute_difference_in_changes_between_members_as_percent_of_their_mean_size": 18.2}, "HISS against HSE06": {"on_each_member's_sign": {"agree": 4, "disagree": 0}, "on_each_pair's_order": {"agree": 6, "disagree": 0}, "mean_difference": 0.158, "mean_absolute_difference_as_percent_of_the_mean_size": 11.1, "mean_absolute_difference_in_changes_between_members_as_percent_of_their_mean_size": 16.4}, "r²SCAN against HSE06": {"on_each_member's_sign": {"agree": 4, "disagree": 0}, "on_each_pair's_order": {"agree": 6, "disagree": 0}, "mean_difference": -0.0325, "mean_absolute_difference_as_percent_of_the_mean_size": 2.3, "mean_absolute_difference_in_changes_between_members_as_percent_of_their_mean_size": 1.8}}}, {"quantity": "the classical barrier to capturing an electron, in eV, where the level is in the gap and the curves give one under 2.5", "methods_and_checks": ["DFT, in supercells of 120 to 224 sites, with the screened hybrid HSE06, r²SCAN with 1/ε∞ of exact exchange (DD-r²SCAN), the middle-range hybrid HISS and plain r²SCAN. Each has its own band edges and its own curves, along the line between the two charges' minima. A small v is a vacancy. These missed their lab check: half of 16 in HSE06 were 0.12 to 2.3 eV where the measured activation energy is under 0.09, so a high one doesn't show that the real capture is slow."], "members": [{"member": "Pt_i in 4H-SiC", "note": "DD-r²SCAN's and HISS's rest on an extended curve.", "HSE06": 0.06, "DD-r²SCAN": 0.01, "HISS": 0.04, "r²SCAN": 0.06}, {"member": "Pt_i in β-Si₃N₄", "note": "-1 is never the stable charge. DD-r²SCAN's rests on an extended curve.", "HSE06": 0.05, "HISS": 0.07, "r²SCAN": 0.08}, {"member": "Pt_i in α-quartz SiO₂", "note": "-1 is never the stable charge. Its own record has further notes. HISS's and r²SCAN's rest on an extended curve.", "HSE06": 0.09, "DD-r²SCAN": 0.0, "HISS": 0.06}, {"member": "Pt_i in α-Al₂O₃", "note": "-1 is never the stable charge. Its own record has further notes. HSE06's, DD-r²SCAN's, HISS's and r²SCAN's rest on an extended curve.", "HSE06": 0.06, "DD-r²SCAN": 0.0, "HISS": 0.05, "r²SCAN": 0.06}]}]}